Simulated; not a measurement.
{"formula": "SrMn(SeO3)2", "space_group": "P2_1/c", "property": "magnetic ordering temperature, exchange couplings and magnons", "method": {"name": "r²SCAN+U (U = 1.7 eV on Mn) fit to collinear orders' energies, with a classical Monte Carlo", "program": "The DFT code and UppASD 6.0.2", "known_error": "On oxides and fluorides with a U it was mostly too low, and came within a quarter of the measured ordering temperature for 7 of 9 in our first test but only 1 of 11 in a second, where it gave 0.1 to 2 times the measured one, and it was far too high for a ferromagnetic iodide."}, "notes": ["The couplings are from the energies of collinear orders, with the relaxed crystal held. 14 runs were made, in cells of up to 80 atoms. The k-meshes have 10 to 16 points.", "The magnons are from linear spin-wave theory without anisotropy.", "The Curie–Weiss temperature is much rougher than an ordering temperature, and can have the wrong sign where couplings compete.", "A coupling's neighbours are the number of such pairs that an atom of its first site has, on average.", "With the same couplings, quantum spins S would have mean-field and Curie–Weiss temperatures (S + 1)/S times as large as these classical ones.", "With a U the couplings and magnons may still be too strong. Classical spins order too low, which can hide that in the temperature.", "The remaining notes are on the crystal's structure and ground state.", "In our tests on oxides, the gap in r²SCAN with a U missed measured ones by 0.5 eV on average, and was about as often too wide as too narrow.", "r²SCAN+U can choose the wrong magnetic order, or give one to a crystal that really has none."], "values": {"neel_temperature_K": 12, "mean_field_temperature_K": 21, "curie_weiss_temperature_K": -21, "model_keeps_the_order": true, "magnon_bandwidth_meV": 2.2, "fastest_magnon_speed_km_per_s": 1.3, "slowest_magnon_speed_km_per_s": 0.63, "mean_spins_with_what_they_induce_μB": {"Mn": 5.0}, "chief_couplings": [{"pair": "Mn–Mn", "distance_Å": 4.47, "neighbours": 2, "spins": "opposed", "J_meV": -1.96}, {"pair": "Mn–Mn", "distance_Å": 5.89, "neighbours": 2, "spins": "opposed", "J_meV": -0.44}, {"pair": "Mn–Mn", "distance_Å": 6.13, "neighbours": 2, "spins": "parallel", "J_meV": 0.02}, {"pair": "Mn–Mn", "distance_Å": 7.44, "neighbours": 2, "spins": "opposed", "J_meV": -0.3}]}, "structure": {"cell": {"a": 4.467, "b": 14.817, "c": 10.333, "beta": 111.58}, "sites": [["Sr", "4e", 0.2054, 0.1167, 0.4621], ["Mn", "4e", 0.0169, 0.1549, 0.7841], ["Se", "4e", 0.1414, 0.6981, 0.4288], ["Se", "4e", 0.4519, -0.0014, 0.2226], ["O", "4e", 0.0742, 0.5114, 0.7246], ["O", "4e", 0.0962, 0.2012, 0.243], ["O", "4e", 0.1273, 0.1998, 0.9893], ["O", "4e", 0.2318, 0.6885, 0.9391], ["O", "4e", 0.3452, 0.5328, 0.1108], ["O", "4e", 0.4608, 0.1157, 0.7623]], "relaxed_in": "r²SCAN+U (U = 1.7 eV on Mn)", "starting_structure": "a measured one from the Crystallography Open Database"}, "ground_state": {"method": "r²SCAN+U", "program": "dft", "energy_above_hull_meV_per_atom": 0, "magnetic_order": "antiferromagnetic"}, "notes_on_the_results": {"notes": ["They are fitted to E = −Σ J e·e over pairs of unit vectors, so a positive J favours parallel spins. There are 7 couplings, out to 7.4 Å, which take in those of longer bonds. Of the couplings, 3 are too small to tell from none, and taken as none. The fit misses the energies by 0.02 meV per spin, where those energies span 5.4 meV per spin.", "All of one atom's couplings add up to: Mn +5.42 meV. In such a sum each counts as positive where it favours this order. In the model, parallel spins lie 5.4 meV per spin above this order, with the structure held.", "In the model this order is stable against every small turn, so no spiral, canting or other order lies lower."]}, "run_times": {"this_property": ["r²SCAN+U single point, 14 runs (spin-polarised): from 20 s (40 atoms, 16 k-points) to 66 s (80 atoms, 10 k-points) on 16 vCPUs (AMD EPYC), summing to 9.2 min.", "UppASD, classical Heisenberg Monte Carlo temperature scan with the model's ground state and spin waves (8 spins and 32 couplings per cell, supercells of some thousands of spins): 17 s on 16 vCPUs (AMD EPYC).", "Together these used 2.5 vCPU-hours."]}}